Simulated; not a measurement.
{"formula": "RbMgF3", "space_group": "P6_3/mmc", "property": "point defect", "of": {"defect": "interstitial F"}, "method": {"name": "HSE06 supercell at one k-point, with the atoms held where r²SCAN left them after a search in PBEsol, and corrected for its size", "program": "VASP 6.6.1, with our DFT code for the band gap and the permittivities, and pydefect 0.10.1 for the correction"}, "notes": ["Charges from +1 to −1 were calculated, in a supercell of 90 atoms whose images lie 10.1 Å apart. There, at one mean-value k-point, away from Γ, VASP relaxed eleven defect structures with PBEsol, and then, with r²SCAN, the best at each charge that the defect held. A relaxation stops, often at its first step in the second functional, once it is predicted to gain under 4 meV more in the first or 8 meV in the second, and that gain is counted. One that runs out of steps may have up to 50 meV left. The size correction (after Kumagai and Oba) uses a static permittivity of 5.6 to 6.0 by axis.", "Each charge's spin was chosen at a k-point that splits degenerate levels, and in PBEsol unless another came close there, so a higher one may be the true one. Only its likeliest places were calculated, so a lower one may have been missed. Only the nearest neighbours are listed, so longer bonds may be left out.", "The remaining notes are on the crystal's structure and ground state.", "The gap of a halide in r²SCAN is typically 25 to 35% too narrow, by our tests."], "caution": "Some of these results are doubtful; see the notes after them.", "structure": {"cell": {"a": 5.827, "c": 14.191}, "sites": [["Rb", "2b", 0, 0, 0.25], ["Rb", "4f", "1/3", "2/3", 0.0977], ["Mg", "2a", 0, 0, 0], ["Mg", "4f", "1/3", "2/3", 0.6528], ["F", "6h", 0.5202, 0.0404, 0.25], ["F", "12k", 0.1659, 0.3318, 0.5797]], "relaxed_in": "r²SCAN", "starting_structure": "a calculated one from the Materials Project"}, "values": {"host_band_gap_eV": 9.3, "stable_charges": [1, 0, -1], "transition_levels": [{"charges": "+1/0", "above_valence_band_eV": 1.26, "below_conduction_band_eV": 8.04}, {"charges": "0/-1", "above_valence_band_eV": 3.08, "below_conduction_band_eV": 6.22}]}, "ground_state": {"method": "r²SCAN", "program": "our DFT code", "energy_above_hull_meV_per_atom": 0, "magnetic_order": "none"}, "notes_on_the_results": {"notes": ["VASP then ran HSE06 on three of the defect's structures and on the perfect cell, with the atoms held. Those are the states that were stable in r²SCAN or might become so, and the hybrid hasn't tested any other charge. The valence-band top is the perfect cell's highest level, moved by r²SCAN's step from its k-point to the true top, and the gap of 9.3 eV is HSE06's by our DFT code.", "As the Fermi level rises through the gap, the defect's charge goes from +1 to 0, then −1. (+1/0) lies 1.26 eV above the valence-band top and 8.04 eV below the conduction-band bottom. (0/−1) lies 3.08 eV above the valence-band top and 6.22 eV below the conduction-band bottom.", "Counting from the valence-band top, the study from r²SCAN's energies, in the same gap, has (+1/0) at 1.53 eV; (0/−1) at 3.31 eV.", "At a charge of −1, it has 1 Mg at 1.94 Å, 2 F at 2.31 Å and 2 Rb at 2.49 to 2.52 Å. At a charge of 0, with one unpaired electron and 56% of the atoms' spin on one F, it has 1 Mg at 1.93 Å, 2 F at 2.01 Å and 2 Rb at 2.60 Å. At a charge of +1, it has 2 F at 1.72 Å.", "At a charge of +1, HSE06 leaves a force of 0.9 eV/Å, net of any in the perfect cell, on an atom, so that state might gain up to some tenths of an eV by relaxing.", "In the study in r²SCAN, the last hole at a charge of +1 is bound hardly more deeply, if at all, than one that traps itself in the perfect crystal, which gains 1.78 eV with its self-interaction avoided. So it may belong or pass to the host, and that charge may not be stable. HSE06 often makes so wide a gap too narrow, by a few tenths of an eV or, in the widest, by over 2 eV, so levels may lie further from one edge or both than is given, and one just inside the true gap may be missed.", "Another form of this crystal is 4 meV per atom lower, so this one may be unstable to a distortion that this supercell can't hold."], "on_the_method": {"known_error": "This sort of defect wasn't checked systematically, but donors' levels deeper than 0.1 eV were 0.3 eV from measured ones on average, and anion vacancies' 0.5 eV."}}, "run_times": {"this_property": ["Our DFT code, r²SCAN single point (30 atoms, 32 k-points): 17 s on 4 vCPUs (AMD EPYC).", "Our DFT code, HSE06 single point (30 atoms, 32 k-points): 97 s on 16 vCPUs (AMD EPYC).", "Our DFT code, r²SCAN single point with band energies (30 atoms, 50 k-points, bands at 4 k-points): 20 s on 4 vCPUs (AMD EPYC).", "Our DFT code, r²SCAN DFPT Γ-point phonons, permittivity and Born charges with their ground state (30 atoms, 32 k-points, further k-points of its own for the field's response): 47 s on 16 vCPUs (AMD EPYC).", "pydefect, finite-size charge corrections, 13 runs: 2 to 3 s each on 4 vCPUs, summing to 32 s.", "Its runs, timed or not, include those on the perfect crystal, and the semilocal search for the defect's structures."]}}